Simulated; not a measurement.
{"subject": "A step of wet etching: the Si–H bond of Si(GeH₃)(SiH₃)(OH)–H, attacked in water by peracetic acid, as an oxidant, with 3 further water molecules", "context": "The cluster is a free molecule that stands for one site of SiGe, with no lattice to hold it. The etchant is met in mixtures of HF, H₂O₂ and acetic acid. Clusters and etchants are crossed systematically, so this needn't be a workable etch, and one step's rate isn't a film's etch rate.", "cluster_smiles": "O[Si:1]([SiH3])([GeH3])[H:2]", "etchant_smiles": "[OH:3][O:4]C(C)=O", "numbered_atoms": "1 is the centre, 2 leaves it, and 3 or an atom like it attacks, and parts from 4. Protons on N, O, S and halogens are free to move, so the names are of the starting forms.", "total_charge": 0, "method": {"search": "A learned potential (OrbMol-v2), with a correction for the solvent that we fitted to DFT, searched at random for the complexes, intermediates and saddles, with protons passing directly or by way of the other molecules. It kept only paths on which the named etchant breaks the named bond, though a water may bind the centre too, and which leave the cluster's other bonds whole. So an attack by another of the molecules, on another bond or on a capping group may be faster. Most of that search ran on a quicker network that we taught to copy the potential, which then refined the lowest. All structures are closed shells, so no path by way of radicals, or of the solid's own electrons and holes, was searched.", "structures_and_vibrations": "B3LYP-D4 in PySCF, in a C-PCM continuum of water with SMD's radii (but at least 2 Å for metals), then converged the lowest candidates, followed each saddle downhill to both its ends by relaxations in short steps, and gave the vibrations, by differences of its forces. Its basis is def2-SVP on H to F, and def2-TZVP on heavier atoms without the main groups' f functions, with diffuse functions on N, chalcogens and halogens. Every structure, vibration and energy here is from DFT or beyond. ", "energies": "Final energies are single points by PySCF, in the def2-TZVPD basis with density fitting, in SMD's continuum of water at 25 °C, with SMD18's radii for Br and I and at least 2 Å for each metal. Elements past Kr have def2's scalar-relativistic core potentials, and there is no other relativity, no spin–orbit coupling and no counterpoise correction. The second continuum is C-PCM, with 1.2 times the van der Waals radii (1.32 Å for H, and at least 2.4 Å for metals) and no surface tensions. The values in a vacuum are on the same structures. There most ions with two or more negative charges don't bind their last electrons, which only the basis holds in. CCSD(T) is a composite estimate of its basis limit in a vacuum, with ωB97M-V's solvation energy added: Hartree–Fock in quadruple zeta, MP2's correlation extrapolated from triple and quadruple zeta (both by PySCF), and Psi4's DLPNO-CCSD(T) less its local MP2 in triple zeta, with its normal cut-offs, but for a tight one on pairs and looser ones on triples. The bases are jun-cc-pV(n+d)Z for H, B to F and Al to Cl, cc-pwCVnZ for the d block, and aug-cc-pwCVnZ less its highest diffuse shell for the heavier p block, with core potentials from Cu on. The d block's outer cores and the heavier p block's d shells are correlated, and other cores are frozen. On 14 small reactions of ours, the local approximation was 0.014 eV (0.6% of their mean size) from canonical CCSD(T) on average, and at most 0.04 eV (3%), and bound every complex a little too weakly.", "charges_and_bond_orders": "Charges, Wiberg's bond orders (both in intrinsic atomic orbitals) and frontier levels are ωB97M-V's in SMD. Atoms are numbered by their lines in that point's own structure, and angles are in degrees.", "free_energies": "A free energy adds to each method's energy the zero-point and thermal terms of a rigid rotor and harmonic oscillator, with Grimme's free-rotor entropy for soft modes, at 1 mol/L. Each state is the lowest arrangement that was found for it, with no symmetry number or entropy of conformers, so values are for one bond. Changes of conformer and of hydrogen bonds, the moves of protons away from an intermediate's centre or within the reactants' and products' complexes, and a metal's uptake of water are all taken to be fast.", "barriers_and_rates": "The barrier is the largest rise in free energy along the path, from the separate reactants, their complex, or any intermediate that is reached before that rise's top. B3LYP-D4, with estimated thermal terms, judges which minima off the path are so reached. But where such a minimum seemed deep enough to raise the barrier, and its way in lay within about 30 kJ/mol of that top, ωB97M-V at 25 °C settles it for all methods. Every method's barrier is along the path that is lowest by ωB97M-V, which needn't be its own lowest. Rates are Eyring's, with no tunnelling or recrossing. The continuum is that of pure water at 25 °C at every temperature, which is a rough stand-in for a hot or concentrated bath, and its own entropy is counted in the energy. Bringing molecules together costs a gas's entropy here, so a barrier from the separate reactants probably grows too fast with temperature, by roughly 15 kJ/mol in 100 K, and these rates give no reliable activation energy."}, "known_errors": "These calculations missed their check against measurements, in every method. On 31 measured rates of molecules in water, ωB97M-V's barriers are 13 kJ/mol (17%) off on average, which is over a hundredfold in rate. It orders 49 of 53 clearly different pairs of molecules' rates rightly, but its differences are about as far off as the measured ones are large. Against 19 etch rates of Si, Ge and their compounds, each taken as one site's barrier, it's 27 kJ/mol (30%) off, and orders only 16 of 21 clear pairs rightly, so it doesn't predict selectivities. Its 22 activation energies are 30 kJ/mol (51%) too low on average. No molecule tested an oxidation, fluoride's attack on Si, or any bond of Si or Ge but Si–O, and nothing tested HfO₂, ZrO₂, a low-k film or any III–V compound but AlN. For Si–Si and Si–H bonds, ωB97M-V's barriers are 4 kJ/mol (5%) off on average against five etch rates of silicon, in baths with no oxidant. In our oxidations by peroxides, ωB97M-V is on average 14 kJ/mol (about 12% of the barrier) above CCSD(T) at 100 highest saddles whose O–O is over 1.7 Å, by up to 49, but on average level with it at 292 shorter ones. So a barrier with a long O–O is probably too high, and its choice between two mechanisms with unlike O–O lengths is unreliable. The products' complex is the lowest oxidised form that was found, which may lie further steps beyond the last saddle. In our own tests, three new searches in place of the one, with an earlier and less thorough way of following them up, moved 102 barriers by 4 kJ/mol (6%) on average, 13 of them by over 10, and by at most 26. Converging and vibrating the structures again in a triple-zeta basis on every atom moved 21 smaller cases' barriers by 1.2 kJ/mol (1.4%) on average, and by at most 4. The forces leave out the grid's response. Adding it, on a finer grid, moved 34 structures' free energies by 0.3 kJ/mol on average (0.4% of a typical barrier), and by at most 3.", "separate_reactants": {"about": "The zero of every level is the cluster alone at 1 mol/L, and the etchant together with its waters at 1 mol/L, each in the continuum.", "cluster": {"centre": "Si2", "centre's_charge": 0.74, "centre's_neighbours": [{"atoms": "Si2–H6", "group": "H, which leaves", "length_ang": 1.485, "bond_order": 0.93, "charge": -0.14}, {"atoms": "Si2–O1", "group": "OH", "length_ang": 1.676, "bond_order": 0.74, "charge": -0.91, "hydrogen_bonds_accepted": 0, "angle_from_the_leaving_atom": 104}, {"atoms": "Si2–Si3", "group": "SiH₃", "length_ang": 2.354, "bond_order": 0.96, "charge": 0.35, "angle_from_the_leaving_atom": 109}, {"atoms": "Si2–Ge4", "group": "GeH₃", "length_ang": 2.399, "bond_order": 0.95, "charge": 0.18, "angle_from_the_leaving_atom": 109}], "highest_filled_eV": -9.177, "lowest_empty_eV": 0.84}, "etchant_with_its_waters": {"molecules": "C₂H₄O₃ + 3 H₂O", "highest_filled_eV": -11.032}}, "mechanism": "oxidation in several steps", "lowest_path_found": [{"point": "the reactants' complex", "molecules": "C₂H₄O₃ + GeSi₂H₈O + 3 H₂O", "free_energy_at_25_C_kJ_per_mol": {"ωB97M-V": 17.4, "PBE0-D3(BJ)": 14.4, "r²SCAN-D4": 16.7, "LC-ωPBE-D3(BJ)": 15.7, "ωB97M-V in C-PCM": 24.9}, "energy_without_thermal_terms_by_ωB97M-V_kJ_per_mol": -40.1, "centre": "Si2", "centre's_charge": 0.71, "centre's_neighbours": [{"atoms": "Si2–H5", "group": "H, which leaves", "length_ang": 1.491, "bond_order": 0.9, "charge": -0.16}, {"atoms": "Si2–O1", "group": "OH", "length_ang": 1.671, "bond_order": 0.74, "charge": -0.88, "hydrogen_bonds_accepted": 1, "angle_from_the_leaving_atom": 109}, {"atoms": "Si2–Si3", "group": "SiH₃", "length_ang": 2.351, "bond_order": 0.98, "charge": 0.37, "angle_from_the_leaving_atom": 109}, {"atoms": "Si2–Ge4", "group": "GeH₃", "length_ang": 2.397, "bond_order": 0.95, "charge": 0.18, "angle_from_the_leaving_atom": 109}]}, {"point": "saddle 1", "what": "Between the two ends of its descents, Si2–O6 forms, H25 moves from O6 to O12 and H29 moves from O12 to O13.", "unstable_mode_per_cm": "507i", "that_mode_mostly_changes": ["O12–H29", "O13–H29"], "free_energy_at_25_C_kJ_per_mol": {"ωB97M-V": 68.0, "PBE0-D3(BJ)": 65.4, "r²SCAN-D4": 57.2, "LC-ωPBE-D3(BJ)": 66.5, "ωB97M-V in C-PCM": 80.4}, "energy_without_thermal_terms_by_ωB97M-V_kJ_per_mol": 11.8, "note": "By ωB97M-V, with the thermal terms, it lies under a neighbouring minimum, and so is no barrier from that side.", "centre": "Si2", "centre's_charge": 0.74, "centre's_neighbours": [{"atoms": "Si2–H5", "group": "H, which leaves", "length_ang": 1.487, "bond_order": 0.88, "charge": -0.17}, {"atoms": "Si2–O1", "group": "OH", "length_ang": 1.781, "bond_order": 0.54, "charge": -0.91, "hydrogen_bonds_accepted": 1, "angle_from_the_leaving_atom": 90}, {"atoms": "Si2–Si3", "group": "SiH₃", "length_ang": 2.35, "bond_order": 0.95, "charge": 0.35, "angle_from_the_leaving_atom": 120}, {"atoms": "Si2–Ge4", "group": "GeH₃", "length_ang": 2.414, "bond_order": 0.93, "charge": 0.15, "angle_from_the_leaving_atom": 123}, {"atoms": "Si2–O6", "group": "O(O)", "length_ang": 2.025, "bond_order": 0.34, "charge": -0.51, "hydrogen_bonds_accepted": 1, "angle_from_the_leaving_atom": 75}], "other_changing_bonds": [{"atoms": "O12–H25", "length_ang": 1.021, "bond_order": 0.67}, {"atoms": "O12–H29", "length_ang": 1.236, "bond_order": 0.4}, {"atoms": "O13–H29", "length_ang": 1.185, "bond_order": 0.44}]}, {"point": "intermediate 1", "what": "an adduct", "molecules": "GeSi₂C₂H₁₁O₄⁻ + H₃O⁺ + 2 H₂O", "free_energy_at_25_C_kJ_per_mol": {"ωB97M-V": 71.0, "PBE0-D3(BJ)": 69.3, "r²SCAN-D4": 61.7, "LC-ωPBE-D3(BJ)": 70.5, "ωB97M-V in C-PCM": 84.1}, "energy_without_thermal_terms_by_ωB97M-V_kJ_per_mol": 9.3, "centre": "Si2", "centre's_charge": 0.75, "centre's_neighbours": [{"atoms": "Si2–H5", "group": "H, which leaves", "length_ang": 1.488, "bond_order": 0.88, "charge": -0.17}, {"atoms": "Si2–O1", "group": "OH", "length_ang": 1.794, "bond_order": 0.53, "charge": -0.9, "hydrogen_bonds_accepted": 1, "angle_from_the_leaving_atom": 89}, {"atoms": "Si2–Si3", "group": "SiH₃", "length_ang": 2.352, "bond_order": 0.95, "charge": 0.34, "angle_from_the_leaving_atom": 120}, {"atoms": "Si2–Ge4", "group": "GeH₃", "length_ang": 2.417, "bond_order": 0.92, "charge": 0.15, "angle_from_the_leaving_atom": 124}, {"atoms": "Si2–O6", "group": "O(O)", "length_ang": 1.981, "bond_order": 0.37, "charge": -0.52, "hydrogen_bonds_accepted": 1, "angle_from_the_leaving_atom": 76}]}, {"point": "saddle 2", "what": "Between the two ends of its descents, H14 moves from O11 to O1 and H26 moves from O13 to O11.", "unstable_mode_per_cm": "527i", "that_mode_mostly_changes": ["O11–H26", "O13–H26"], "free_energy_at_25_C_kJ_per_mol": {"ωB97M-V": 69.2, "PBE0-D3(BJ)": 66.6, "r²SCAN-D4": 57.9, "LC-ωPBE-D3(BJ)": 67.3, "ωB97M-V in C-PCM": 81.8}, "energy_without_thermal_terms_by_ωB97M-V_kJ_per_mol": 12.0, "note": "By ωB97M-V, with the thermal terms, it lies under a neighbouring minimum, and so is no barrier from that side.", "centre": "Si2", "centre's_charge": 0.74, "centre's_neighbours": [{"atoms": "Si2–H5", "group": "H, which leaves", "length_ang": 1.489, "bond_order": 0.88, "charge": -0.17}, {"atoms": "Si2–O1", "group": "OH", "length_ang": 1.81, "bond_order": 0.51, "charge": -0.89, "hydrogen_bonds_accepted": 1, "angle_from_the_leaving_atom": 88}, {"atoms": "Si2–Si3", "group": "SiH₃", "length_ang": 2.352, "bond_order": 0.95, "charge": 0.34, "angle_from_the_leaving_atom": 120}, {"atoms": "Si2–Ge4", "group": "GeH₃", "length_ang": 2.416, "bond_order": 0.92, "charge": 0.14, "angle_from_the_leaving_atom": 124}, {"atoms": "Si2–O6", "group": "O(O)", "length_ang": 1.953, "bond_order": 0.39, "charge": -0.52, "hydrogen_bonds_accepted": 1, "angle_from_the_leaving_atom": 77}], "other_changing_bonds": [{"atoms": "O1–H14", "length_ang": 1.557, "bond_order": 0.18}, {"atoms": "O11–H14", "length_ang": 1.026, "bond_order": 0.66}, {"atoms": "O11–H26", "length_ang": 1.245, "bond_order": 0.39}, {"atoms": "O13–H26", "length_ang": 1.179, "bond_order": 0.45}]}, {"point": "intermediate 2", "what": "an adduct", "molecules": "GeSi₂C₂H₁₂O₄ + 3 H₂O", "free_energy_at_25_C_kJ_per_mol": {"ωB97M-V": 31.9, "PBE0-D3(BJ)": 39.4, "r²SCAN-D4": 34.6, "LC-ωPBE-D3(BJ)": 37.1, "ωB97M-V in C-PCM": 29.7}, "energy_without_thermal_terms_by_ωB97M-V_kJ_per_mol": -22.6, "centre": "Si2", "centre's_charge": 0.65, "centre's_neighbours": [{"atoms": "Si2–H5", "group": "H, which leaves", "length_ang": 1.478, "bond_order": 0.92, "charge": -0.14}, {"atoms": "Si2–O1", "group": "OH₂", "length_ang": 2.429, "bond_order": 0.16, "charge": -0.76, "hydrogen_bonds_accepted": 0, "angle_from_the_leaving_atom": 77}, {"atoms": "Si2–Si3", "group": "SiH₃", "length_ang": 2.345, "bond_order": 0.97, "charge": 0.39, "angle_from_the_leaving_atom": 119}, {"atoms": "Si2–Ge4", "group": "GeH₃", "length_ang": 2.389, "bond_order": 0.96, "charge": 0.22, "angle_from_the_leaving_atom": 115}, {"atoms": "Si2–O6", "group": "O(O)", "length_ang": 1.765, "bond_order": 0.58, "charge": -0.53, "hydrogen_bonds_accepted": 0, "angle_from_the_leaving_atom": 101}]}, {"point": "saddle 3", "what": "Between the two ends of its descents, H5–O6 forms, Si2–H5 breaks, O6–O7 breaks, H21 moves from O1 to O11, H25 moves from O12 to O10 and H26 moves from O11 to O12.", "unstable_mode_per_cm": "578i", "that_mode_mostly_changes": ["H5–O6", "O6–O7"], "free_energy_at_25_C_kJ_per_mol": {"ωB97M-V": 101.9, "PBE0-D3(BJ)": 86.1, "r²SCAN-D4": 55.3, "LC-ωPBE-D3(BJ)": 117.0, "ωB97M-V in C-PCM": 111.7}, "energy_without_thermal_terms_by_ωB97M-V_kJ_per_mol": 48.0, "centre": "Si2", "centre's_charge": 0.82, "centre's_neighbours": [{"atoms": "Si2–H5", "group": "H, which leaves", "length_ang": 1.588, "bond_order": 0.59, "charge": -0.16}, {"atoms": "Si2–O1", "group": "OH₂", "length_ang": 1.848, "bond_order": 0.45, "charge": -0.72, "hydrogen_bonds_accepted": 0, "angle_from_the_leaving_atom": 162}, {"atoms": "Si2–Si3", "group": "SiH₃", "length_ang": 2.35, "bond_order": 0.94, "charge": 0.35, "angle_from_the_leaving_atom": 95}, {"atoms": "Si2–Ge4", "group": "GeH₃", "length_ang": 2.399, "bond_order": 0.92, "charge": 0.17, "angle_from_the_leaving_atom": 95}, {"atoms": "Si2–O6", "group": "O(O)", "length_ang": 1.718, "bond_order": 0.65, "charge": -0.53, "hydrogen_bonds_accepted": 0, "angle_from_the_leaving_atom": 65}], "other_changing_bonds": [{"atoms": "O1–H21", "length_ang": 1.031, "bond_order": 0.64}, {"atoms": "H5–O6", "length_ang": 1.783, "bond_order": 0.18}, {"atoms": "O6–O7", "length_ang": 1.661, "bond_order": 0.7}, {"atoms": "O11–H21", "length_ang": 1.519, "bond_order": 0.19}]}, {"point": "the products' complex", "molecules": "GeSi₂H₈O₂ + C₂H₄O₂ + 3 H₂O", "free_energy_at_25_C_kJ_per_mol": {"ωB97M-V": -427.8, "PBE0-D3(BJ)": -424.0, "r²SCAN-D4": -421.1, "LC-ωPBE-D3(BJ)": -430.5, "ωB97M-V in C-PCM": -421.3}, "energy_without_thermal_terms_by_ωB97M-V_kJ_per_mol": -490.5, "centre": "Si2", "centre's_charge": 1.09, "centre's_neighbours": [{"atoms": "Si2–H5", "group": "H(O), which leaves", "length_ang": 4.638, "bond_order": 0, "charge": 0.39}, {"atoms": "Si2–O1", "group": "OH", "length_ang": 1.653, "bond_order": 0.78, "charge": -0.92, "hydrogen_bonds_accepted": 0}, {"atoms": "Si2–Si3", "group": "SiH₃", "length_ang": 2.348, "bond_order": 0.95, "charge": 0.36}, {"atoms": "Si2–Ge4", "group": "GeH₃", "length_ang": 2.407, "bond_order": 0.9, "charge": 0.13}, {"atoms": "Si2–O6", "group": "OH", "length_ang": 1.669, "bond_order": 0.73, "charge": -0.88, "hydrogen_bonds_accepted": 1}], "imaginary_modes_counted_as_real_per_cm": ["10i"]}], "barrier": {"at_25_C_kJ_per_mol": {"ωB97M-V": 101.9, "PBE0-D3(BJ)": 86.1, "r²SCAN-D4": 61.7, "LC-ωPBE-D3(BJ)": 117.0, "ωB97M-V in C-PCM": 111.7}, "range_over_the_methods_kJ_per_mol": 55.3, "that_range_as_percent_of_ωB97M-V's_barrier": 54, "by_ωB97M-V_it_runs": "from the separate reactants to saddle 3", "its_parts_by_ωB97M-V_kJ_per_mol": {"energy_in_a_vacuum": 58.4, "the_continuum": -10.5, "zero_point_energy": 0.0, "thermal_enthalpy": 0.5, "minus_T_times_entropy": 53.4}, "the_same_rise_by_the_structures'_B3LYP-D4_kJ_per_mol": 83.1}, "rates": [{"celsius": 25, "barrier_by_ωB97M-V_kJ_per_mol": 101.9, "log10_of_the_rate_per_second_with_1_mol_per_L_of_etchant": {"ωB97M-V": -5.1, "PBE0-D3(BJ)": -2.3, "r²SCAN-D4": 2.0, "LC-ωPBE-D3(BJ)": -7.7, "ωB97M-V in C-PCM": -6.8}, "log10_of_the_dilute_rate_constant_from_the_separate_reactants_by_ωB97M-V_L_per_mol_s": -5.1}, {"celsius": 80, "barrier_by_ωB97M-V_kJ_per_mol": 112.2, "log10_of_the_rate_per_second_with_1_mol_per_L_of_etchant": {"ωB97M-V": -3.7, "PBE0-D3(BJ)": -1.4, "r²SCAN-D4": 2.1, "LC-ωPBE-D3(BJ)": -6.0, "ωB97M-V in C-PCM": -5.2}}], "another_path": {"mechanism": "oxidation in several steps", "points": ["the reactants' complex", "saddle 1", "intermediate 1", {"point": "saddle 4", "what": "Between the two ends of its descents, H5–O6 forms, Si2–H5 breaks and O6–O7 breaks.", "unstable_mode_per_cm": "517i", "that_mode_mostly_changes": ["H5–O6", "O6–O7"], "free_energy_at_25_C_kJ_per_mol": {"ωB97M-V": 104.2, "PBE0-D3(BJ)": 86.4, "r²SCAN-D4": 60.1, "LC-ωPBE-D3(BJ)": 118.2, "ωB97M-V in C-PCM": 119.4}, "energy_without_thermal_terms_by_ωB97M-V_kJ_per_mol": 46.1, "centre": "Si2", "centre's_charge": 0.87, "centre's_neighbours": [{"atoms": "Si2–H5", "group": "H, which leaves", "length_ang": 1.587, "bond_order": 0.61, "charge": -0.19}, {"atoms": "Si2–O1", "group": "OH", "length_ang": 1.762, "bond_order": 0.55, "charge": -0.86, "hydrogen_bonds_accepted": 1, "angle_from_the_leaving_atom": 160}, {"atoms": "Si2–Si3", "group": "SiH₃", "length_ang": 2.353, "bond_order": 0.93, "charge": 0.32, "angle_from_the_leaving_atom": 95}, {"atoms": "Si2–Ge4", "group": "GeH₃", "length_ang": 2.413, "bond_order": 0.89, "charge": 0.14, "angle_from_the_leaving_atom": 90}, {"atoms": "Si2–O6", "group": "O(O)", "length_ang": 1.741, "bond_order": 0.6, "charge": -0.54, "hydrogen_bonds_accepted": 0, "angle_from_the_leaving_atom": 66}], "other_changing_bonds": [{"atoms": "H5–O6", "length_ang": 1.822, "bond_order": 0.15}, {"atoms": "O6–O7", "length_ang": 1.625, "bond_order": 0.75}]}, "the products' complex"], "barrier_at_25_C_kJ_per_mol": {"ωB97M-V": 104.2, "PBE0-D3(BJ)": 86.4, "r²SCAN-D4": 61.7, "LC-ωPBE-D3(BJ)": 118.2, "ωB97M-V in C-PCM": 119.4}}, "a_third_path": {"mechanism": "oxidation in one step", "points": ["the reactants' complex", {"point": "saddle 5", "what": "Between the two ends of its descents, Si2–O6 forms, H5–O6 forms, Si2–H5 breaks, O6–O7 breaks and H21 moves from O6 to O13.", "unstable_mode_per_cm": "798i", "that_mode_mostly_changes": ["H5–O6", "Si2–H5"], "free_energy_at_25_C_kJ_per_mol": {"ωB97M-V": 130.5, "PBE0-D3(BJ)": 99.0, "r²SCAN-D4": 64.6, "LC-ωPBE-D3(BJ)": 150.4, "ωB97M-V in C-PCM": 137.3}, "energy_without_thermal_terms_by_ωB97M-V_kJ_per_mol": 81.0, "centre": "Si2", "centre's_charge": 0.77, "centre's_neighbours": [{"atoms": "Si2–H5", "group": "H, which leaves", "length_ang": 1.586, "bond_order": 0.62, "charge": -0.06}, {"atoms": "Si2–O1", "group": "OH", "length_ang": 1.645, "bond_order": 0.81, "charge": -0.91, "hydrogen_bonds_accepted": 0, "angle_from_the_leaving_atom": 109}, {"atoms": "Si2–Si3", "group": "SiH₃", "length_ang": 2.351, "bond_order": 0.96, "charge": 0.4, "angle_from_the_leaving_atom": 104}, {"atoms": "Si2–Ge4", "group": "GeH₃", "length_ang": 2.4, "bond_order": 0.94, "charge": 0.2, "angle_from_the_leaving_atom": 105}, {"atoms": "Si2–O6", "group": "OH(O)", "length_ang": 2.929, "bond_order": 0.09, "charge": -0.43, "hydrogen_bonds_accepted": 0, "angle_from_the_leaving_atom": 13}], "other_changing_bonds": [{"atoms": "H5–O6", "length_ang": 1.427, "bond_order": 0.26}, {"atoms": "O6–O7", "length_ang": 1.746, "bond_order": 0.62}]}, "the products' complex"], "barrier_at_25_C_kJ_per_mol": {"ωB97M-V": 130.5, "PBE0-D3(BJ)": 99.0, "r²SCAN-D4": 64.6, "LC-ωPBE-D3(BJ)": 150.4, "ωB97M-V in C-PCM": 137.3}}, "net_reaction": {"about": "That bond's reaction with the neutral reagent, between separate molecules in the continuum with no explicit water, each at 1 mol/L but for water, which is pure. The path's own products may differ from these, as by taking up water. Against eight measured equilibria, ωB97M-V's net reactions are 28 kJ/mol (109%) too favourable for the four in which HF replaces a borate's OH, and 6 (47%) off on average for the rest.", "smiles": "CC(=O)OO + O[SiH]([SiH3])[GeH3] >> CC(=O)O + O[Si](O)([SiH3])[GeH3]", "free_energy_at_25_C_kJ_per_mol": {"ωB97M-V": -436.4, "PBE0-D3(BJ)": -425.9, "r²SCAN-D4": -421.8, "LC-ωPBE-D3(BJ)": -437.7, "CCSD(T)": -444.6, "ωB97M-V in C-PCM": -431.9}, "energy_without_thermal_terms_by_ωB97M-V_kJ_per_mol": -444.1}, "starts_in_the_search": 7381, "series": ["Si(SiH₃)(OH)R–H, in which what changes is the group R on the centre", "Si(GeH₃)(SiH₃)(OH)–H with each etchant"], "structures_ang": {"the separate cluster": ["O -0.870 0.251 2.010", "Si 0.245 -0.109 0.812", "Si 0.818 1.804 -0.434", "Ge -0.546 -1.853 -0.632", "H -1.740 0.580 1.734", "H 1.436 -0.590 1.557", "H 1.829 1.445 -1.465", "H 1.385 2.869 0.438", "H -0.383 2.350 -1.122", "H -1.833 -1.417 -1.363", "H -0.860 -3.142 0.160", "H 0.521 -2.188 -1.696"], "the reactants' complex": ["O 0.873 -0.395 1.846", "Si 1.119 -1.779 0.942", "Si -0.731 -3.201 1.232", "Ge 1.394 -1.274 -1.385", "H 2.346 -2.475 1.425", "O -1.460 0.481 2.656", "O -2.195 -0.012 1.533", "C -2.058 0.746 0.420", "C -2.831 0.161 -0.719", "O -1.364 1.742 0.383", "O -0.371 2.755 -2.009", "O 2.231 1.779 1.309", "O 2.268 2.447 -1.323", "H 1.420 0.424 1.628", "H -0.305 -4.593 0.924", "H -1.837 -2.839 0.310", "H -1.238 -3.158 2.629", "H 2.744 -0.589 -1.687", "H 1.341 -2.584 -2.204", "H 0.263 -0.354 -1.884", "H -0.529 0.148 2.445", "H -2.102 -0.284 -1.416", "H -3.535 -0.610 -0.387", "H -3.357 0.972 -1.243", "H -0.813 2.398 -1.207", "H -0.614 2.142 -2.719", "H 3.159 1.717 1.582", "H 2.258 2.014 0.343", "H 1.328 2.546 -1.618", "H 2.598 1.673 -1.807"], "saddle 1": ["O 2.380 0.677 -1.506", "Si 0.761 0.611 -0.767", "Si 0.307 2.914 -0.642", "Ge 1.433 -0.402 1.319", "H 0.267 -0.172 -1.931", "O -1.171 0.199 -0.322", "O -1.562 0.532 1.022", "C -2.662 1.301 1.089", "C -2.981 1.646 2.515", "O -3.291 1.670 0.116", "O 2.821 -1.979 -1.793", "O -1.279 -2.391 -0.436", "O 0.566 -3.269 -1.732", "H 3.068 1.127 -0.993", "H 1.565 3.704 -0.508", "H -0.564 3.282 0.508", "H -0.377 3.394 -1.878", "H 1.284 0.568 2.518", "H 0.637 -1.673 1.700", "H 2.930 -0.808 1.294", "H 2.755 -0.988 -1.708", "H -2.771 2.718 2.659", "H -2.384 1.061 3.225", "H -4.054 1.482 2.689", "H -1.270 -1.372 -0.383", "H 1.425 -2.718 -1.730", "H -1.169 -2.705 0.477", "H 3.376 -2.261 -1.049", "H -0.318 -2.804 -1.095", "H 0.282 -3.347 -2.659"], "intermediate 1": ["O 2.314 0.633 -1.485", "Si 0.683 0.585 -0.740", "Si 0.303 2.904 -0.643", "Ge 1.387 -0.410 1.346", "H 0.201 -0.197 -1.911", "O -1.211 0.207 -0.298", "O -1.581 0.568 1.045", "C -2.677 1.341 1.113", "C -2.976 1.714 2.536", "O -3.319 1.692 0.142", "O 2.801 -1.964 -1.811", "O -1.249 -2.467 -0.425", "O 0.665 -3.277 -1.823", "H 3.005 1.081 -0.974", "H 1.581 3.654 -0.466", "H -0.600 3.317 0.466", "H -0.313 3.398 -1.909", "H 1.351 0.606 2.517", "H 0.538 -1.618 1.811", "H 2.855 -0.907 1.276", "H 2.696 -0.971 -1.705", "H -2.760 2.788 2.656", "H -2.371 1.141 3.250", "H -4.047 1.557 2.729", "H -1.287 -1.469 -0.355", "H 1.541 -2.685 -1.792", "H -1.111 -2.777 0.485", "H 3.349 -2.248 -1.063", "H -0.121 -2.892 -1.225", "H 0.354 -3.305 -2.745"], "saddle 2": ["O 1.437 1.315 1.975", "Si 0.210 0.857 0.724", "Si -0.041 2.990 -0.234", "Ge 1.682 -0.629 -0.485", "H -0.682 0.425 1.836", "O -1.347 0.152 -0.220", "O -1.160 0.034 -1.642", "C -2.114 0.646 -2.364", "C -1.832 0.517 -3.833", "O -3.061 1.233 -1.876", "O 1.573 -0.751 3.511", "O -1.500 -2.292 0.979", "O 0.669 -2.681 2.358", "H 1.593 0.092 2.926", "H -0.410 2.950 -1.675", "H -1.105 3.769 0.465", "H 1.217 3.783 -0.126", "H 2.935 -0.993 0.354", "H 1.042 -1.968 -0.923", "H 2.227 0.026 -1.781", "H -0.172 -2.494 1.810", "H -1.520 1.506 -4.205", "H -2.759 0.233 -4.350", "H -1.039 -0.214 -4.038", "H 2.492 -0.944 3.760", "H 1.108 -1.727 2.894", "H -1.489 -1.444 0.461", "H -1.590 -2.997 0.319", "H 2.296 1.621 1.646", "H 1.337 -3.014 1.735"], "intermediate 2": ["O 2.448 0.728 1.269", "Si 0.750 0.550 -0.459", "Si 2.097 -1.248 -1.132", "Ge 1.532 2.755 -0.941", "H -0.022 0.432 0.796", "O -0.506 0.256 -1.663", "O -1.548 1.255 -1.542", "C -2.732 0.728 -1.166", "C -3.788 1.789 -1.105", "O -2.894 -0.450 -0.919", "O 2.077 -1.377 2.891", "O -1.113 -2.558 -0.371", "O -0.384 -2.374 2.267", "H 2.367 -0.033 1.907", "H 3.470 -0.741 -1.393", "H 2.174 -2.279 -0.067", "H 1.592 -1.881 -2.378", "H 1.133 3.748 0.172", "H 3.071 2.770 -1.052", "H 0.955 3.276 -2.275", "H -1.071 -1.832 2.684", "H -4.211 1.794 -0.089", "H -4.589 1.516 -1.808", "H -3.393 2.781 -1.353", "H 2.027 -1.145 3.830", "H 1.180 -1.734 2.663", "H -1.644 -1.776 -0.639", "H -1.720 -3.308 -0.459", "H 3.385 0.771 1.021", "H -0.641 -2.413 1.310"], "saddle 3": ["O 1.021 0.549 0.144", "Si 0.975 -0.537 -1.350", "Si 3.174 -1.332 -1.126", "Ge 0.663 1.285 -2.880", "H 0.534 -1.661 -2.383", "O -0.355 -1.500 -0.845", "O -0.987 -1.201 0.662", "C -2.168 -0.628 0.635", "C -2.849 -0.369 -0.675", "O -2.667 -0.321 1.725", "O 1.511 -0.443 2.442", "O -0.823 -0.198 3.793", "O -0.816 2.378 0.407", "H 0.295 1.247 0.261", "H 4.091 -0.394 -0.422", "H 3.729 -1.593 -2.482", "H 3.187 -2.623 -0.381", "H 1.349 2.600 -2.443", "H 1.217 0.906 -4.272", "H -0.842 1.595 -3.062", "H 1.221 0.148 1.073", "H -2.936 -1.303 -1.249", "H -2.246 0.327 -1.276", "H -3.840 0.061 -0.490", "H -1.513 -0.296 3.093", "H 0.680 -0.367 2.986", "H -0.989 -0.921 4.416", "H 2.185 0.065 2.919", "H -1.402 2.174 1.154", "H -1.396 2.354 -0.372"], "the products' complex": ["O -2.467 -0.487 1.545", "Si -1.051 -1.208 1.086", "Si -1.238 -3.503 1.540", "Ge 0.799 -0.149 2.202", "H 1.276 -1.092 -2.924", "O -0.827 -1.078 -0.563", "O -0.296 1.575 -0.952", "C 0.823 2.100 -0.892", "C 1.138 3.261 0.002", "O 1.837 1.676 -1.605", "O -2.322 2.133 0.863", "O 1.454 -0.203 -3.330", "O 0.940 -2.543 -2.052", "H -2.506 0.494 1.389", "H -2.333 -4.123 0.745", "H -1.519 -3.715 2.985", "H 0.038 -4.187 1.203", "H 0.457 1.300 2.609", "H 2.054 -0.103 1.302", "H 1.181 -0.911 3.491", "H -0.598 -0.175 -0.890", "H 1.567 4.080 -0.594", "H 0.240 3.601 0.529", "H 1.901 2.948 0.731", "H -1.587 2.065 0.210", "H -1.969 2.685 1.578", "H 0.688 -0.023 -3.897", "H 1.600 0.909 -2.242", "H 0.250 -2.134 -1.478", "H 0.469 -3.195 -2.592"], "saddle 4": ["O 0.066 1.264 -0.626", "Si 0.459 0.137 -1.922", "Si -0.127 1.405 -3.815", "Ge 2.841 0.223 -1.545", "H 0.627 -1.226 -2.717", "O -0.676 -1.096 -1.450", "O -1.812 -0.673 -0.368", "C -1.795 -1.426 0.710", "C -2.947 -1.114 1.632", "O -0.965 -2.301 0.942", "O 1.079 0.905 1.668", "O -0.814 1.286 3.402", "O 1.621 -1.596 1.574", "H -0.886 1.356 -0.449", "H 0.084 2.872 -3.650", "H -1.566 1.219 -4.170", "H 0.667 0.976 -5.002", "H 3.358 -1.016 -0.763", "H 3.576 0.169 -2.909", "H 3.392 1.461 -0.792", "H 0.664 1.088 0.732", "H -3.321 -0.092 1.492", "H -2.631 -1.274 2.672", "H -3.762 -1.822 1.403", "H -1.345 0.486 3.545", "H 1.333 -0.093 1.670", "H -0.476 1.524 4.281", "H 0.348 1.040 2.362", "H 2.246 -1.724 0.841", "H 0.763 -1.956 1.252"], "saddle 5": ["O -2.258 -0.311 0.415", "Si -1.872 1.277 0.598", "Si -3.434 2.578 -0.583", "Ge -1.482 1.941 2.872", "H -0.500 1.553 -0.150", "O 0.732 1.132 -0.735", "O 2.253 0.702 -1.476", "C 2.173 -0.431 -2.121", "C 3.481 -0.825 -2.774", "O 1.162 -1.130 -2.202", "O 0.426 -3.421 -0.822", "O -0.496 -2.093 1.335", "O 1.436 -0.159 1.457", "H -1.653 -1.007 0.798", "H -4.783 2.419 0.021", "H -3.023 4.003 -0.498", "H -3.483 2.160 -2.007", "H -0.883 3.361 2.894", "H -0.505 0.973 3.567", "H -2.812 1.949 3.654", "H 1.004 0.673 0.130", "H 3.811 -1.774 -2.322", "H 3.293 -1.002 -3.844", "H 4.261 -0.065 -2.649", "H 1.210 -3.963 -0.642", "H 0.757 -2.667 -1.358", "H -0.732 -2.690 2.061", "H -0.174 -2.668 0.588", "H 0.778 -0.892 1.535", "H 1.312 0.376 2.257"]}, "run_times": ["search by a learned potential (OrbMol-v2) plus a model of solvation (30 atoms): 1,142 s on 32 vCPUs (AMD EPYC).", "convergence of saddles, with the descents to their ends, by B3LYP-D4 in C-PCM water, in PySCF, 5 runs (30 atoms): 920 to 1,369 s each on 16 vCPUs (AMD EPYC).", "relaxation of the lowest candidates by B3LYP-D4 in C-PCM water, in PySCF, 5 runs (30 atoms): 145 to 938 s each on 16 vCPUs (AMD EPYC, Intel Xeon).", "vibrations by B3LYP-D4 in C-PCM water, in PySCF, 9 runs (30 atoms): 685 to 1,167 s each on 32 vCPUs (AMD EPYC, Intel Xeon).", "def2-TZVPD single points in PySCF, in four functionals in SMD water, and in ωB97M-V also in C-PCM and a vacuum, 9 runs (30 atoms): 732 to 1,316 s each on 8 vCPUs (AMD EPYC, Intel Xeon).", "search by a learned potential (OrbMol-v2) plus a model of solvation, 3 runs (12 to 18 atoms): 18 to 634 s each on 16 vCPUs (AMD EPYC).", "relaxation of the lowest candidates by B3LYP-D4 in C-PCM water, in PySCF, 5 runs (8 to 18 atoms): 30 to 246 s each on 4 vCPUs (AMD EPYC, Intel Xeon).", "vibrations by B3LYP-D4 in C-PCM water, in PySCF, 3 runs (8 to 12 atoms): 50 to 265 s each on 4 vCPUs (AMD EPYC).", "vibrations by B3LYP-D4 in C-PCM water, in PySCF, 2 runs (13 to 18 atoms): 114 to 214 s each on 16 vCPUs (AMD EPYC).", "search by a learned potential (OrbMol-v2) plus a model of solvation, 2 runs (8 to 9 atoms): 22 to 279 s each on 4 vCPUs (AMD EPYC).", "def2-TZVPD single points in PySCF, in four functionals in SMD water, and in ωB97M-V also in C-PCM and a vacuum, 5 runs (8 to 18 atoms): 44 to 325 s each on 4 vCPUs (AMD EPYC)."]}